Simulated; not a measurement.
{"formula": "Zr4Mn4Si7", "space_group": "I4/mmm", "property": "orbital make-up of the electronic states", "method": {"name": "r²SCAN, with Löwdin's projections of the states", "program": "our DFT code", "known_error": "In our tests on 61 crystals, our DFT code and VASP agreed within 0.05 eV on a centre and 1 point on a share nine times in ten, but another choice of orbitals often changes a share by 10 to 60% of itself, and typically moves a centre by 0.1 eV, or by 0.3 for an early metal's d and 0.7 for a metal's p."}, "notes": ["Our DFT code projects the states on free atoms' orbitals, made orthogonal by Löwdin's method, and our own script averages over energy, so counts and shares are approximate.", "A shell's centre is the mean energy of the middle 80% of its filled states, over all its element's atoms, and its marks are the means around their 10% and 90% points. Its count includes its share of the bonds, so a formally empty shell has one too.", "Energies are from the Fermi level, and states are counted down to −12 eV, or −17 for Zr 4d and Si 3p. A shell may have gaps between its marks, so its centre is a mean and needn't be a level. Weight in a distant band can pull a mark far out, and the centre too.", "Densities of states are of both spins, and are converged to about 5%, except beside narrow peaks and in dips. Those at the Fermi level are averaged over about 0.1 eV, so beside a steep edge they take in its tail.", "The rest of the states lies in shells that aren't named, such as most elements' outer s, or in no orbital, as between the atoms. Most metals' empty p shells aren't projected on, so their neighbours' counts and shares take in part of that weight.", "The remaining notes are on the crystal's structure and ground state.", "r²SCAN can give a metal moments that are too large, or that the real one lacks, and can choose the wrong order."], "values": {"filled_shells": {"Zr 4d": {"electrons_per_atom": 3.2, "centre_eV": -2.47, "lower_mark_eV": -6.5, "upper_mark_eV": -0.6}, "Mn 3d": {"electrons_per_atom": 6.0, "centre_eV": -2.25, "lower_mark_eV": -4.6, "upper_mark_eV": -0.7}, "Si 3p": {"electrons_per_atom": 2.9, "centre_eV": -3.65, "lower_mark_eV": -7.4, "upper_mark_eV": -1.3}}, "states_at_the_fermi_level_per_eV_per_atom": 0.5, "mean_states_per_eV_per_atom_in_ranges_from_the_fermi_level": {"−1.5 to 0 eV": 0.71, "−0.3 to 0 eV": 0.48, "0 to 0.3 eV": 0.46, "0 to 1.5 eV": 0.53}, "shares_at_the_fermi_level_percent": {"Mn 3d": 45, "Zr 4d": 34, "Si 3p": 12, "the rest": 9}, "states_at_the_fermi_level_per_eV_per_atom_of_its_element": {"Zr 4d": 0.63, "Mn 3d": 0.84, "Si 3p": 0.13}}, "structure": {"cell": {"a": 13.18, "c": 5.115}, "sites": [["Zr", "8h", 0.362, 0.362, 0], ["Zr", "8i", 0.1965, 0, 0], ["Mn", "16k", 0.148, 0.648, 0.25], ["Si", "4e", 0, 0, 0.2488], ["Si", "8h", 0.2091, 0.2091, 0], ["Si", "8i", 0.4085, 0, 0], ["Si", "8j", 0.2035, 0.5, 0]], "relaxed_in": "r²SCAN", "starting_structure": "a calculated one from the Materials Cloud three-dimensional crystals database, as copied in the data set Massive Atomic Diversity"}, "ground_state": {"method": "r²SCAN", "program": "our DFT code", "energy_above_hull_meV_per_atom": 5, "magnetic_order": "antiferromagnetic"}, "notes_on_the_results": {"notes": ["Within 1.5 eV of the Fermi level the density of states, per eV and atom and averaged over about 0.1 eV, is highest (1.16) at −1.25 eV. Within 1.5 eV of the Fermi level it is lowest (0.31) at −0.35 eV."]}, "run_times": {"this_property": ["Our DFT code, r²SCAN single point with density of states (60 atoms, 63 k-points, 325-point k-mesh for the density of states, spin-polarised): 4.3 min on 16 vCPUs (AMD EPYC)."]}}